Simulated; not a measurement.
{"formula": "Cs3Na2VF9", "space_group": "C2/m", "property": "relaxed structure and formation energy", "method": {"name": "r²SCAN+U (U = 1 eV on V)", "program": "dft", "known_error": "On oxides and halides with a U in our tests, it missed measured formation enthalpies by 0.03 eV per atom and volumes by 1% on average. Its competing phases and elements may have used any of our builds. Put on one zero, their energies agreed within 0.13 meV per atom in nine of ten, but about one magnetic run in fifty ended in another state."}, "notes": ["A learned potential took the relaxation's first steps, and DFT finished it. No distortion of lower symmetry was looked for, except any that an order of spins or orbitals brings, so the crystal may be unstable against one.", "The hull is built from a list of measured and predicted phases of these elements, in the same method. Most of those were relaxed by a learned potential and then loosely by DFT, which in a few left the potential's cell as it was.", "The energies of the metals with a U, and of O₂, F₂ and Cl₂, each have a shift that is fitted to measured formation enthalpies.", "In our tests on fluorides of Cr and Co, the method favoured the metal's higher valence by about 0.2 eV per metal atom, which bears on the energy above the hull.", "A label such as Cs1 counts that element's sites, in the structure's order.", "The formation energy is relative to bcc Cs, bcc Na, V's fitted energy and F₂'s fitted energy.", "Our list of phases has no other structure of this formula, so none was compared.", "In our tests on five chlorides and bromides, the gap in r²SCAN with a U was up to 1.5 eV too narrow. We have tested no fluoride, whose gap may be several eV too narrow.", "r²SCAN+U can choose the wrong magnetic order, or give one to a crystal that really has none.", "A U can give moments to a compound with one d electron that really has none, as it does the metal SrVO₃, and VO₂, whose ions really pair.", "With a U, an order of the d orbitals can distort a crystal far more than it really does."], "caution": "Some of these results are doubtful; see the notes after them.", "structure": {"cell": {"a": 10.883, "b": 6.31, "c": 7.71, "beta": 90.04}, "sites": [["Cs", "2a", 0, 0, 0], ["Cs", "4i", 0.3328, 0, 0.2953], ["Na", "4i", 0.3322, 0, 0.8436], ["V", "2c", 0, 0, 0.5], ["F", "2b", 0, 0.5, 0], ["F", "4e", 0.25, 0.25, 0], ["F", "4i", 0.1423, 0, 0.6376], ["F", "8j", 0.0688, 0.211, 0.3652]], "relaxed_in": "r²SCAN+U (U = 1 eV on V)", "before_relaxation": {"source": "a calculated one from the Alexandria database", "space_group": "P-3m1", "cell": {"a": 6.426, "c": 7.88}, "sites": [["Cs", "1a", 0, 0, 0], ["Cs", "2d", "1/3", "2/3", 0.2932], ["Na", "2d", "1/3", "2/3", 0.8469], ["V", "1b", 0, 0, 0.5], ["F", "3e", 0.5, 0, 0], ["F", "6i", 0.1409, 0.8591, 0.6347]]}}, "values": {"formation_energy_eV_per_atom": -3.059, "energy_above_hull_meV_per_atom": 28, "band_gap_eV": 1.48, "gap_is_direct": true, "least_direct_gap_eV": 1.48, "density_g_per_cm3": 4.18, "volume_Å3_per_atom": 17.65, "magnetic_order": "ferromagnetic", "kind_of_order_is_decided_in_this_method": false, "net_moment_μB_per_formula_unit": 1.0, "dimensions_of_bonding": 3, "is_polar": false, "nearest_neighbours_Å": {"V–F": 1.85, "Na–F": 2.18, "Cs–F": 2.91}, "neighbours": {"Cs1 and Cs2": "12 F at 2.91 to 3.36 Å [distorted CsF₁₂ cuboctahedron]", "Na": "6 F (3 at 2.18 to 2.19 and 3 at 2.61 to 2.66 Å) [NaF₆ octahedron, uneven bonds, angles 87 to 93°]", "V": "6 F (4 at 1.85 and 2 at 1.88 Å) [VF₆ octahedron]", "F1 and F2": "2 Na at 2.18 to 2.19 Å (180° apart) and 4 Cs at 2.91 to 3.15 Å", "F3 and F4": "1 V at 1.85 to 1.88 Å, 1 Na at 2.61 to 2.66 Å and 4 Cs at 3.19 to 3.36 Å"}, "shortest_distances_of_other_pairs_Å": {"Cs–Na": 3.48, "Cs–V": 3.86}, "lowest_mixture_of_other_formulas": [{"formula": "Cs3VF7", "space_group": "P4/mbm", "share_of_atoms": 0.733, "formation_energy_eV_per_atom": -3.133, "structure_is_by_analogy": true}, {"formula": "NaF", "space_group": "Fm-3m", "share_of_atoms": 0.267, "formation_energy_eV_per_atom": -2.962, "structure_is_from": "the Materials Project"}], "energy_above_that_mixture_meV_per_atom": 28}, "notes_on_the_results": {"notes": ["The lowest orders that were compared lie within 1 meV per magnetic atom of each other, so in this method the crystal would order only below about 10 K, if at all, unless other pairs of spins couple more strongly.", "The crystal's structure is within 0.1 Å of space group P-3m1.", "The crystal's relaxation began in space group P-3m1 with 15 atoms in the primitive cell, and didn't keep that symmetry.", "Through its 6 F, Na shares corners with 3 Na (Na–F–Na 180°) and 3 V. Through its 6 F, V shares corners with 6 Na. That count leaves out Cs.", "The magnetic order is undecided, since the lowest states are too close to rank with confidence.", "Occupations of the d shells' natural orbitals, out of 1 for each spin, with U = 1 eV on V: V, majority 0.99, 0.30, 0.28, 0.19, 0.18 and minority 0.27, 0.26, 0.16 × 2, 0.12.", "The electrons with a U may settle in several states, and this is the lowest that a search found in this cell. The orbitals with a U have less symmetry than the starting structure, and the atoms were free to follow.", "The band gap is direct, at the zone-boundary point k = (1, 0, −0.5). Both edges of the gap belong to the majority spin. Here k is in the reciprocal axes of the conventional cell."]}, "run_times": {"relaxation_and_ground_state": ["The learned potential PET-OMat, first guess at the structure, which DFT may not use (15 atoms): 11 s on 4 vCPUs (AMD EPYC).", "r²SCAN+U single point, 11 runs (15 atoms): from 12 s (36 k-points, light settings) to 30 s (32 k-points, spin-polarised, light settings) on 4 vCPUs (Intel Xeon), summing to 4.2 min.", "r²SCAN+U single point, 5 runs (30 atoms, spin-polarised, light settings): from 12 s (16 k-points) to 20 s (18 k-points) on 16 vCPUs (Intel Xeon), summing to 77 s.", "r²SCAN+U search for the lowest filling of the orbitals, 3 runs (15 atoms, spin-polarised, light settings): from 24 s (16 k-points) to 2.6 min (18 k-points) on 4 vCPUs (Intel Xeon), summing to 5.6 min.", "r²SCAN+U relaxation, 5 runs (spin-polarised): from 21 s (15 atoms, 36 k-points, 6 steps) to 70 s (30 atoms, 72 k-points, 2 steps) on 16 vCPUs (Intel Xeon), summing to 3.3 min.", "r²SCAN+U single point with band energies, 2 runs (15 atoms, 144 k-points, spin-polarised): 40 s (bands at 79 k-points) and 43 s (bands at 36 k-points) on 16 vCPUs (Intel Xeon).", "Together these used 2.2 vCPU-hours."]}}